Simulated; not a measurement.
{"material": "amorphous Zr₀.₉Ti₀.₁O₂ on GaN", "family": "amorphous insulators on GaN and silicon carbide", "design": {"channel": "GaN", "host": "Zr", "guest": "Ti", "share": 0.1, "nitrogen": 0}, "what": "one periodic stack of amorphous Zr₀.₉Ti₀.₁O₂ and GaN(0001), with two interfaces", "formula": "Ga120Ti4Zr31H18N120O79", "method": "Quenched from the melt with the learned potential PET-MAD, and partly relaxed in r²SCAN with the channel's inner planes held. The barriers use this stack's line-up, HSE06 edges for the channel, and dielectric-dependent PBE0 edges for the vibrating glass. The channel is two mirrored halves, whose backs are capped with hydrogen and face each other across a gap.", "check_against_measurements": {"summary": "Barriers for holes were compared with 18 photoemission values from three groups, mostly of simple oxides on GaN. A change of insulator within one group's values was 0.63 eV off, against 1.03 eV for predicting no change, but among the metal oxides alone it was hardly better than predicting no change. Barriers for electrons failed the same check (1.6 eV off, no better than no change), and oxynitrides, the interface's own dipole and the other properties are unchecked.", "properties": {"barrier for holes": {"bar": "missed, with an error in a change of 0.63 eV, where 0.5 was allowed and predicting no change gives 1.03", "least_change_taken_as_resolved": "0.65 eV"}}, "failed": {"barrier for electrons": "an error in a change of 1.63 eV, against a bar of 0.50 and 1.60 for predicting no change"}}, "known_limit": "Against 12 measured cases on GaN and SiC, ten of this method's conduction edges were within about 0.8 eV, as often high as low. MgO's was about 3 eV too low, and that of an oxide of Al and Ti 1.5 eV too high. So a change in the barrier for electrons between insulators was no better than predicting none.", "caveats": ["By our own rule, a cell is partly crystallised if its cations' strongest Bragg peak is over half a perfect crystal's. Glassy ones have 0.15 to 0.4 of it, and some lie between.", "The hybrid's gaps of these glasses can miss those of real films by about 2 eV either way. Silica's is 9.9 eV against a measured 8.9 (Afanas'ev and Stesmans, 2000), and MgO's barriers on GaN are 2.3 eV for holes and 0.1 for electrons, against a measured 1.2 and 2.8 (Supardan and colleagues, 2019)."], "against_photoemission": "This very pair wasn't compared. In the check's ZrO₂ on GaN, the insulator's conduction edge over the channel's valence edge is 0.32 eV below one group's measured value, and the barrier for holes is 0.75 eV above one group's measured value. This design may miss by another amount.", "quench_ps": 13.8, "partly_crystallised": false, "strongest_bragg_peak_of_the_cations": 0.308, "barriers_ev": {"electrons": 0.889, "holes": 1.484}, "r2scan_gap_at_one_k_point_ev": 2.224, "largest_force_left_ev_angstrom": 0.409, "structure_from_learned_potential": {"lattice_angstrom": [[9.567, 5.524, 0.0], [-9.567, 5.524, 0.0], [0.0, 0.0, 44.296]], "sites_fractional": [["Ga", 0.0033, 0.5039, 0.6336], ["Ga", 0.1747, 0.8427, 0.634], ["Ga", 0.0093, 0.0054, 0.6332], ["Ga", 0.1706, 0.3356, 0.632], ["Ga", 0.3364, 0.6667, 0.6333], ["Ga", 0.3411, 0.1766, 0.631], ["Ga", 0.5048, 0.5038, 0.6324], ["Ga", 0.675, 0.8354, 0.6345], ["Ga", 0.5064, 0.0001, 0.6344], ["Ga", 0.6721, 0.3396, 0.6334], ["Ga", 0.8383, 0.6702, 0.6312], ["Ga", 0.8373, 0.1694, 0.6356], ["N", 0.1699, 0.6722, 0.6197], ["N", 0.3429, 0.0069, 0.6192], ["N", 0.1702, 0.1704, 0.6177], ["N", 0.3354, 0.5017, 0.6181], ["N", 0.5066, 0.8336, 0.6195], ["N", 0.508, 0.34, 0.6177], ["N", 0.6717, 0.6709, 0.6185], ["N", 0.8403, 0.0052, 0.62], ["N", 0.6712, 0.1692, 0.6205], ["N", 0.8393, 0.5043, 0.6179], ["N", 0.0073, 0.8381, 0.6187], ["N", 0.0015, 0.335, 0.6196], ["Ga", 0.1668, 0.6674, 0.5753], ["Ga", 0.3348, 0.0006, 0.575], ["Ga", 0.1666, 0.1669, 0.5742], ["Ga", 0.3335, 0.5003, 0.5745], ["Ga", 0.5011, 0.8332, 0.5753], ["Ga", 0.5015, 0.3345, 0.5743], ["Ga", 0.6671, 0.6675, 0.5746], ["Ga", 0.8342, 0.0009, 0.5755], ["Ga", 0.6673, 0.1669, 0.5756], ["Ga", 0.8342, 0.5003, 0.5745], ["Ga", 0.0015, 0.8342, 0.5747], ["Ga", 0.9996, 0.3332, 0.5752], ["N", 0.0, 0.5, 0.5603], ["N", 0.1667, 0.8333, 0.5603], ["N", 0.0, 0.0, 0.5603], ["N", 0.1667, 0.3333, 0.5603], ["N", 0.3333, 0.6667, 0.5603], ["N", 0.3333, 0.1667, 0.5603], ["N", 0.5, 0.5, 0.5603], ["N", 0.6667, 0.8333, 0.5603], ["N", 0.5, 0.0, 0.5603], ["N", 0.6667, 0.3333, 0.5603], ["N", 0.8333, 0.6667, 0.5603], ["N", 0.8333, 0.1667, 0.5603], ["Ga", 0.0, 0.5, 0.5161], ["Ga", 0.1667, 0.8333, 0.5161], ["Ga", 0.0, 0.0, 0.5161], ["Ga", 0.1667, 0.3333, 0.5161], ["Ga", 0.3333, 0.6667, 0.5161], ["Ga", 0.3333, 0.1667, 0.5161], ["Ga", 0.5, 0.5, 0.5161], ["Ga", 0.6667, 0.8333, 0.5161], ["Ga", 0.5, 0.0, 0.5161], ["Ga", 0.6667, 0.3333, 0.5161], ["Ga", 0.8333, 0.6667, 0.5161], ["Ga", 0.8333, 0.1667, 0.5161], ["N", 0.1667, 0.6667, 0.5017], ["N", 0.3333, 1.0, 0.5017], ["N", 0.1667, 0.1667, 0.5017], ["N", 0.3333, 0.5, 0.5017], ["N", 0.5, 0.8333, 0.5017], ["N", 0.5, 0.3333, 0.5017], ["N", 0.6667, 0.6667, 0.5017], ["N", 0.8333, 1.0, 0.5017], ["N", 0.6667, 0.1667, 0.5017], ["N", 0.8333, 0.5, 0.5017], ["N", 0.0, 0.8333, 0.5017], ["N", 1.0, 0.3333, 0.5017], ["Ga", 0.1667, 0.6667, 0.4575], ["Ga", 0.3333, 1.0, 0.4575], ["Ga", 0.1667, 0.1667, 0.4575], ["Ga", 0.3333, 0.5, 0.4575], ["Ga", 0.5, 0.8333, 0.4575], ["Ga", 0.5, 0.3333, 0.4575], ["Ga", 0.6667, 0.6667, 0.4575], ["Ga", 0.8333, 1.0, 0.4575], ["Ga", 0.6667, 0.1667, 0.4575], ["Ga", 0.8333, 0.5, 0.4575], ["Ga", 0.0, 0.8333, 0.4575], ["Ga", 1.0, 0.3333, 0.4575], ["N", 0.0, 0.5, 0.4431], ["N", 0.1667, 0.8333, 0.4431], ["N", 0.0, 0.0, 0.4431], ["N", 0.1667, 0.3333, 0.4431], ["N", 0.3333, 0.6667, 0.4431], ["N", 0.3333, 0.1667, 0.4431], ["N", 0.5, 0.5, 0.4431], ["N", 0.6667, 0.8333, 0.4431], ["N", 0.5, 0.0, 0.4431], ["N", 0.6667, 0.3333, 0.4431], ["N", 0.8333, 0.6667, 0.4431], ["N", 0.8333, 0.1667, 0.4431], ["Ga", 0.0, 0.5, 0.3989], ["Ga", 0.1667, 0.8333, 0.3989], ["Ga", 0.0, 0.0, 0.3989], ["Ga", 0.1667, 0.3333, 0.3989], ["Ga", 0.3333, 0.6667, 0.3989], ["Ga", 0.3333, 0.1667, 0.3989], ["Ga", 0.5, 0.5, 0.3989], ["Ga", 0.6667, 0.8333, 0.3989], ["Ga", 0.5, 0.0, 0.3989], ["Ga", 0.6667, 0.3333, 0.3989], ["Ga", 0.8333, 0.6667, 0.3989], ["Ga", 0.8333, 0.1667, 0.3989], ["N", 0.1667, 0.6667, 0.3844], ["N", 0.3333, 1.0, 0.3844], ["N", 0.1667, 0.1667, 0.3844], ["N", 0.3333, 0.5, 0.3844], ["N", 0.5, 0.8333, 0.3844], ["N", 0.5, 0.3333, 0.3844], ["N", 0.6667, 0.6667, 0.3844], ["N", 0.8333, 1.0, 0.3844], ["N", 0.6667, 0.1667, 0.3844], ["N", 0.8333, 0.5, 0.3844], ["N", 0.0, 0.8333, 0.3844], ["N", 1.0, 0.3333, 0.3844], ["H", 0.3333, 1.0, 0.3614], ["H", 0.1667, 0.1667, 0.3614], ["H", 0.3333, 0.5, 0.3614], ["H", 0.5, 0.8333, 0.3614], ["H", 0.6667, 0.6667, 0.3614], ["H", 0.6667, 0.1667, 0.3614], ["H", 0.8333, 0.5, 0.3614], ["H", 0.0, 0.8333, 0.3614], ["H", 1.0, 0.3333, 0.3614], ["Ga", 0.9981, 0.4969, 0.0008], ["Ga", 0.1578, 0.8242, 0.9976], ["Ga", 0.9967, 0.996, 0.9991], ["Ga", 0.1665, 0.3317, 0.0011], ["Ga", 0.3324, 0.6674, 0.9999], ["Ga", 0.3319, 0.1661, 0.9992], ["Ga", 0.4991, 0.4952, 0.0007], ["Ga", 0.6651, 0.8269, 0.0006], ["Ga", 0.5001, 0.9995, 0.9999], ["Ga", 0.6667, 0.3313, 0.999], ["Ga", 0.8296, 0.6646, 0.0016], ["Ga", 0.8326, 0.1618, 0.9994], ["N", 0.1634, 0.6639, 0.0144], ["N", 0.3273, 0.9943, 0.0127], ["N", 0.1643, 0.1632, 0.014], ["N", 0.3335, 0.5003, 0.0142], ["N", 0.5014, 0.8334, 0.0143], ["N", 0.499, 0.329, 0.0148], ["N", 0.6628, 0.6614, 0.0156], ["N", 0.8314, 0.9963, 0.0144], ["N", 0.6682, 0.165, 0.014], ["N", 0.8316, 0.4973, 0.0145], ["N", 0.9975, 0.8308, 0.0145], ["N", 0.9979, 0.3298, 0.0143], ["Ga", 0.1663, 0.6669, 0.0583], ["Ga", 0.3321, 0.9989, 0.0576], ["Ga", 0.1665, 0.1658, 0.0583], ["Ga", 0.3337, 0.5005, 0.0584], ["Ga", 0.5005, 0.8337, 0.0584], ["Ga", 0.5001, 0.3326, 0.0585], ["Ga", 0.6661, 0.6661, 0.0591], ["Ga", 0.8334, 0.9997, 0.0583], ["Ga", 0.6672, 0.1666, 0.0581], ["Ga", 0.8328, 0.4992, 0.0585], ["Ga", 0.0004, 0.8334, 0.0584], ["Ga", 0.9995, 0.3327, 0.0585], ["N", 0.0, 0.5, 0.0731], ["N", 0.1667, 0.8333, 0.0731], ["N", 0.0, 0.0, 0.0731], ["N", 0.1667, 0.3333, 0.0731], ["N", 0.3333, 0.6667, 0.0731], ["N", 0.3333, 0.1667, 0.0731], ["N", 0.5, 0.5, 0.0731], ["N", 0.6667, 0.8333, 0.0731], ["N", 0.5, 0.0, 0.0731], ["N", 0.6667, 0.3333, 0.0731], ["N", 0.8333, 0.6667, 0.0731], ["N", 0.8333, 0.1667, 0.0731], ["Ga", 0.0, 0.5, 0.1173], ["Ga", 0.1667, 0.8333, 0.1173], ["Ga", 0.0, 0.0, 0.1173], ["Ga", 0.1667, 0.3333, 0.1173], ["Ga", 0.3333, 0.6667, 0.1173], ["Ga", 0.3333, 0.1667, 0.1173], ["Ga", 0.5, 0.5, 0.1173], ["Ga", 0.6667, 0.8333, 0.1173], ["Ga", 0.5, 0.0, 0.1173], ["Ga", 0.6667, 0.3333, 0.1173], ["Ga", 0.8333, 0.6667, 0.1173], ["Ga", 0.8333, 0.1667, 0.1173], ["N", 0.1667, 0.6667, 0.1317], ["N", 0.3333, 1.0, 0.1317], ["N", 0.1667, 0.1667, 0.1317], ["N", 0.3333, 0.5, 0.1317], ["N", 0.5, 0.8333, 0.1317], ["N", 0.5, 0.3333, 0.1317], ["N", 0.6667, 0.6667, 0.1317], ["N", 0.8333, 1.0, 0.1317], ["N", 0.6667, 0.1667, 0.1317], ["N", 0.8333, 0.5, 0.1317], ["N", 0.0, 0.8333, 0.1317], ["N", 1.0, 0.3333, 0.1317], ["Ga", 0.1667, 0.6667, 0.1759], ["Ga", 0.3333, 1.0, 0.1759], ["Ga", 0.1667, 0.1667, 0.1759], ["Ga", 0.3333, 0.5, 0.1759], ["Ga", 0.5, 0.8333, 0.1759], ["Ga", 0.5, 0.3333, 0.1759], ["Ga", 0.6667, 0.6667, 0.1759], ["Ga", 0.8333, 1.0, 0.1759], ["Ga", 0.6667, 0.1667, 0.1759], ["Ga", 0.8333, 0.5, 0.1759], ["Ga", 0.0, 0.8333, 0.1759], ["Ga", 1.0, 0.3333, 0.1759], ["N", 0.0, 0.5, 0.1903], ["N", 0.1667, 0.8333, 0.1903], ["N", 0.0, 0.0, 0.1903], ["N", 0.1667, 0.3333, 0.1903], ["N", 0.3333, 0.6667, 0.1903], ["N", 0.3333, 0.1667, 0.1903], ["N", 0.5, 0.5, 0.1903], ["N", 0.6667, 0.8333, 0.1903], ["N", 0.5, 0.0, 0.1903], ["N", 0.6667, 0.3333, 0.1903], ["N", 0.8333, 0.6667, 0.1903], ["N", 0.8333, 0.1667, 0.1903], ["Ga", 0.0, 0.5, 0.2345], ["Ga", 0.1667, 0.8333, 0.2345], ["Ga", 0.0, 0.0, 0.2345], ["Ga", 0.1667, 0.3333, 0.2345], ["Ga", 0.3333, 0.6667, 0.2345], ["Ga", 0.3333, 0.1667, 0.2345], ["Ga", 0.5, 0.5, 0.2345], ["Ga", 0.6667, 0.8333, 0.2345], ["Ga", 0.5, 0.0, 0.2345], ["Ga", 0.6667, 0.3333, 0.2345], ["Ga", 0.8333, 0.6667, 0.2345], ["Ga", 0.8333, 0.1667, 0.2345], ["N", 0.1667, 0.6667, 0.249], ["N", 0.3333, 1.0, 0.249], ["N", 0.1667, 0.1667, 0.249], ["N", 0.3333, 0.5, 0.249], ["N", 0.5, 0.8333, 0.249], ["N", 0.5, 0.3333, 0.249], ["N", 0.6667, 0.6667, 0.249], ["N", 0.8333, 1.0, 0.249], ["N", 0.6667, 0.1667, 0.249], ["N", 0.8333, 0.5, 0.249], ["N", 0.0, 0.8333, 0.249], ["N", 1.0, 0.3333, 0.249], ["H", 0.3333, 1.0, 0.272], ["H", 0.1667, 0.1667, 0.272], ["H", 0.3333, 0.5, 0.272], ["H", 0.5, 0.8333, 0.272], ["H", 0.6667, 0.6667, 0.272], ["H", 0.6667, 0.1667, 0.272], ["H", 0.8333, 0.5, 0.272], ["H", 0.0, 0.8333, 0.272], ["H", 1.0, 0.3333, 0.272], ["O", 0.5238, 0.9446, 0.7899], ["O", 0.3404, 0.5574, 0.8496], ["Zr", 0.8863, 0.8515, 0.7016], ["O", 0.8669, 0.9892, 0.8491], ["Zr", 0.7951, 0.9669, 0.9307], ["O", 0.8031, 0.931, 0.7324], ["O", 0.8296, 0.6656, 0.8351], ["Zr", 0.6968, 0.9382, 0.8233], ["O", 0.8394, 0.1651, 0.6795], ["O", 0.5147, 0.872, 0.8473], ["Zr", 0.9279, 0.6056, 0.9302], ["O", 0.4869, 0.5527, 0.7363], ["O", 0.9563, 0.4558, 0.9014], ["O", 0.3355, 0.2111, 0.6713], ["Zr", 0.8714, 0.8183, 0.868], ["O", 0.4929, 0.5175, 0.6728], ["O", 0.3227, 0.6853, 0.7791], ["O", 0.4586, 0.528, 0.7918], ["O", 0.1139, 0.7987, 0.9557], ["Ti", 0.962, 0.0568, 0.7618], ["Zr", 0.0657, 0.8079, 0.7589], ["O", 0.9876, 0.4849, 0.9585], ["O", 0.8547, 0.3492, 0.7894], ["O", 0.6809, 0.495, 0.7916], ["Zr", 0.195, 0.0623, 0.814], ["O", 0.197, 0.7098, 0.8404], ["Zr", 0.1637, 0.5406, 0.8666], ["O", 0.6838, 0.8097, 0.9592], ["O", 0.0695, 0.9799, 0.7313], ["Zr", 0.2391, 0.0682, 0.7015], ["O", 0.1864, 0.1631, 0.91], ["O", 0.0921, 0.3163, 0.848], ["O", 0.3576, 0.0034, 0.7258], ["O", 0.5119, 0.4523, 0.8417], ["Zr", 0.4914, 0.3859, 0.7626], ["O", 0.8538, 0.1523, 0.9569], ["Zr", 0.488, 0.263, 0.8603], ["O", 0.3362, 0.1842, 0.9571], ["O", 0.318, 0.6655, 0.6744], ["Zr", 0.5087, 0.7193, 0.8821], ["O", 0.1645, 0.3392, 0.6746], ["O", 0.6501, 0.1071, 0.7369], ["O", 0.9491, 0.9741, 0.9025], ["Zr", 0.2909, 0.388, 0.8209], ["O", 0.4733, 0.5551, 0.9081], ["Ti", 0.4598, 0.0253, 0.7614], ["O", 0.9847, 0.4854, 0.6757], ["Zr", 0.733, 0.2984, 0.7536], ["O", 0.7364, 0.5399, 0.9099], ["Zr", 0.7974, 0.2821, 0.8732], ["O", 0.0383, 0.9983, 0.6748], ["Zr", 0.5001, 0.7106, 0.7635], ["O", 0.3102, 0.697, 0.8947], ["O", 0.0204, 0.9248, 0.787], ["O", 0.7209, 0.8592, 0.6762], ["Zr", 0.0694, 0.1489, 0.8744], ["O", 0.3507, 0.2622, 0.7943], ["O", 0.7178, 0.7691, 0.9034], ["Ti", 0.6525, 0.6145, 0.932], ["O", 0.5017, 0.4862, 0.9587], ["O", 0.6715, 0.4192, 0.7333], ["Zr", 0.0089, 0.3363, 0.9329], ["O", 0.2683, 0.2291, 0.8496], ["O", 0.216, 0.8869, 0.6758], ["O", 0.4994, 0.0159, 0.9581], ["O", 0.6609, 0.7772, 0.7925], ["O", 0.5187, 0.9696, 0.6761], ["Zr", 0.382, 0.8446, 0.9293], ["Zr", 0.349, 0.4289, 0.7021], ["O", 0.6937, 0.3595, 0.8451], ["O", 0.3151, 0.9825, 0.9154], ["O", 0.4512, 0.3008, 0.9026], ["O", 0.1751, 0.3953, 0.9031], ["O", 0.0793, 0.9731, 0.8525], ["O", 0.8098, 0.6463, 0.9598], ["O", 0.9032, 0.707, 0.7291], ["Zr", 0.1181, 0.9584, 0.9269], ["O", 0.0105, 0.6316, 0.7837], ["Ti", 0.6291, 0.6002, 0.8183], ["O", 0.1417, 0.428, 0.7946], ["Zr", 0.8304, 0.5167, 0.6994], ["O", 0.6039, 0.1932, 0.8911], ["O", 0.8487, 0.6811, 0.6731], ["Zr", 0.3589, 0.8768, 0.8244], ["O", 0.8325, 0.0674, 0.7872], ["O", 0.4955, 0.8325, 0.7278], ["O", 0.2743, 0.9421, 0.7853], ["O", 0.9997, 0.201, 0.7376], ["Zr", 0.3265, 0.8109, 0.7006], ["Zr", 0.134, 0.5518, 0.7623], ["O", 0.7769, 0.1557, 0.8384], ["O", 0.6567, 0.7435, 0.8483], ["Zr", 0.015, 0.3381, 0.7019], ["Zr", 0.855, 0.5118, 0.8172], ["O", 0.9856, 0.9817, 0.9575], ["O", 0.091, 0.1748, 0.7989], ["O", 0.5294, 0.2045, 0.7715], ["O", 0.1745, 0.7267, 0.734], ["O", 0.3325, 0.7038, 0.96], ["O", 0.6931, 0.3746, 0.6736], ["O", 0.1707, 0.3426, 0.9592], ["O", 0.8957, 0.1832, 0.899], ["O", 0.1975, 0.4768, 0.726], ["Zr", 0.957, 0.2576, 0.8114], ["Zr", 0.6778, 0.9873, 0.7038], ["O", 0.3771, 0.0634, 0.8385], ["O", 0.3444, 0.2719, 0.7281], ["O", 0.6554, 0.3145, 0.9579], ["O", 0.575, 0.8904, 0.9113], ["Zr", 0.3263, 0.3622, 0.9278], ["Zr", 0.5006, 0.1811, 0.9328], ["O", 0.9604, 0.4422, 0.8429], ["O", 0.92, 0.4217, 0.7303], ["O", 0.9992, 0.7725, 0.9014]]}, "structure_after_r2scan": {"lattice_angstrom": [[9.567, 5.524, 0.0], [-9.567, 5.524, 0.0], [0.0, 0.0, 44.296]], "sites_fractional": [["Ga", 0.9994, 0.5012, 0.6342], ["Ga", 0.1697, 0.8376, 0.6336], ["Ga", 0.0081, 0.0046, 0.633], ["Ga", 0.1676, 0.3338, 0.6333], ["Ga", 0.3347, 0.6639, 0.6348], ["Ga", 0.339, 0.1701, 0.6298], ["Ga", 0.5014, 0.4997, 0.6325], ["Ga", 0.6722, 0.834, 0.6344], ["Ga", 0.5004, 0.9971, 0.6343], ["Ga", 0.6684, 0.3371, 0.6334], ["Ga", 0.8355, 0.6683, 0.6309], ["Ga", 0.8331, 0.1663, 0.6357], ["N", 0.1686, 0.6678, 0.6202], ["N", 0.338, 0.0002, 0.6183], ["N", 0.1697, 0.1707, 0.6181], ["N", 0.3322, 0.4996, 0.6187], ["N", 0.5031, 0.8308, 0.62], ["N", 0.5055, 0.3373, 0.6173], ["N", 0.6682, 0.6686, 0.6186], ["N", 0.8381, 0.0034, 0.6199], ["N", 0.6672, 0.1663, 0.6207], ["N", 0.8366, 0.5022, 0.618], ["N", 0.0041, 0.8365, 0.6184], ["N", 0.9987, 0.3326, 0.6202], ["Ga", 0.1669, 0.6667, 0.5756], ["Ga", 0.3342, 0.9995, 0.5745], ["Ga", 0.1665, 0.1674, 0.5743], ["Ga", 0.3329, 0.5001, 0.5749], ["Ga", 0.5003, 0.8325, 0.5755], ["Ga", 0.5015, 0.3347, 0.5741], ["Ga", 0.6666, 0.6672, 0.5747], ["Ga", 0.8339, 0.0007, 0.5754], ["Ga", 0.6667, 0.1665, 0.5757], ["Ga", 0.8339, 0.5, 0.5745], ["Ga", 0.0011, 0.834, 0.5745], ["Ga", 0.9994, 0.333, 0.5755], ["N", 0.0, 0.5, 0.5603], ["N", 0.1667, 0.8333, 0.5603], ["N", 0.0, 0.0, 0.5603], ["N", 0.1667, 0.3333, 0.5603], ["N", 0.3333, 0.6667, 0.5603], ["N", 0.3333, 0.1667, 0.5603], ["N", 0.5, 0.5, 0.5603], ["N", 0.6667, 0.8333, 0.5603], ["N", 0.5, 0.0, 0.5603], ["N", 0.6667, 0.3333, 0.5603], ["N", 0.8333, 0.6667, 0.5603], ["N", 0.8333, 0.1667, 0.5603], ["Ga", 0.0, 0.5, 0.5161], ["Ga", 0.1667, 0.8333, 0.5161], ["Ga", 0.0, 0.0, 0.5161], ["Ga", 0.1667, 0.3333, 0.5161], ["Ga", 0.3333, 0.6667, 0.5161], ["Ga", 0.3333, 0.1667, 0.5161], ["Ga", 0.5, 0.5, 0.5161], ["Ga", 0.6667, 0.8333, 0.5161], ["Ga", 0.5, 0.0, 0.5161], ["Ga", 0.6667, 0.3333, 0.5161], ["Ga", 0.8333, 0.6667, 0.5161], ["Ga", 0.8333, 0.1667, 0.5161], ["N", 0.1667, 0.6667, 0.5017], ["N", 0.3333, 1.0, 0.5017], ["N", 0.1667, 0.1667, 0.5017], ["N", 0.3333, 0.5, 0.5017], ["N", 0.5, 0.8333, 0.5017], ["N", 0.5, 0.3333, 0.5017], ["N", 0.6667, 0.6667, 0.5017], ["N", 0.8333, 1.0, 0.5017], ["N", 0.6667, 0.1667, 0.5017], ["N", 0.8333, 0.5, 0.5017], ["N", 0.0, 0.8333, 0.5017], ["N", 1.0, 0.3333, 0.5017], ["Ga", 0.1667, 0.6667, 0.4575], ["Ga", 0.3333, 1.0, 0.4575], ["Ga", 0.1667, 0.1667, 0.4575], ["Ga", 0.3333, 0.5, 0.4575], ["Ga", 0.5, 0.8333, 0.4575], ["Ga", 0.5, 0.3333, 0.4575], ["Ga", 0.6667, 0.6667, 0.4575], ["Ga", 0.8333, 1.0, 0.4575], ["Ga", 0.6667, 0.1667, 0.4575], ["Ga", 0.8333, 0.5, 0.4575], ["Ga", 0.0, 0.8333, 0.4575], ["Ga", 1.0, 0.3333, 0.4575], ["N", 0.0, 0.5, 0.4431], ["N", 0.1667, 0.8333, 0.4431], ["N", 0.0, 0.0, 0.4431], ["N", 0.1667, 0.3333, 0.4431], ["N", 0.3333, 0.6667, 0.4431], ["N", 0.3333, 0.1667, 0.4431], ["N", 0.5, 0.5, 0.4431], ["N", 0.6667, 0.8333, 0.4431], ["N", 0.5, 0.0, 0.4431], ["N", 0.6667, 0.3333, 0.4431], ["N", 0.8333, 0.6667, 0.4431], ["N", 0.8333, 0.1667, 0.4431], ["Ga", 0.0, 0.5, 0.3989], ["Ga", 0.1667, 0.8333, 0.3989], ["Ga", 0.0, 0.0, 0.3989], ["Ga", 0.1667, 0.3333, 0.3989], ["Ga", 0.3333, 0.6667, 0.3989], ["Ga", 0.3333, 0.1667, 0.3989], ["Ga", 0.5, 0.5, 0.3989], ["Ga", 0.6667, 0.8333, 0.3989], ["Ga", 0.5, 0.0, 0.3989], ["Ga", 0.6667, 0.3333, 0.3989], ["Ga", 0.8333, 0.6667, 0.3989], ["Ga", 0.8333, 0.1667, 0.3989], ["N", 0.1667, 0.6667, 0.3844], ["N", 0.3333, 1.0, 0.3844], ["N", 0.1667, 0.1667, 0.3844], ["N", 0.3333, 0.5, 0.3844], ["N", 0.5, 0.8333, 0.3844], ["N", 0.5, 0.3333, 0.3844], ["N", 0.6667, 0.6667, 0.3844], ["N", 0.8333, 1.0, 0.3844], ["N", 0.6667, 0.1667, 0.3844], ["N", 0.8333, 0.5, 0.3844], ["N", 0.0, 0.8333, 0.3844], ["N", 1.0, 0.3333, 0.3844], ["H", 0.3333, 1.0, 0.3614], ["H", 0.1667, 0.1667, 0.3614], ["H", 0.3333, 0.5, 0.3614], ["H", 0.5, 0.8333, 0.3614], ["H", 0.6667, 0.6667, 0.3614], ["H", 0.6667, 0.1667, 0.3614], ["H", 0.8333, 0.5, 0.3614], ["H", 0.0, 0.8333, 0.3614], ["H", 1.0, 0.3333, 0.3614], ["Ga", 0.9967, 0.4994, 0.0006], ["Ga", 0.1607, 0.8288, 0.9975], ["Ga", 0.0004, 0.9981, 0.0011], ["Ga", 0.1639, 0.3327, 0.0015], ["Ga", 0.3323, 0.6685, 0.9999], ["Ga", 0.3298, 0.1693, 0.9992], ["Ga", 0.4974, 0.4969, 0.0011], ["Ga", 0.6657, 0.8301, 1.0], ["Ga", 0.4975, 0.0011, 0.9996], ["Ga", 0.6656, 0.3324, 0.9984], ["Ga", 0.8283, 0.6655, 0.0017], ["Ga", 0.8308, 0.1608, 0.9996], ["N", 0.1633, 0.6657, 0.0142], ["N", 0.3273, 0.9986, 0.0131], ["N", 0.1654, 0.1675, 0.0152], ["N", 0.3318, 0.501, 0.0144], ["N", 0.5018, 0.8362, 0.0141], ["N", 0.4993, 0.3314, 0.0146], ["N", 0.662, 0.6643, 0.0154], ["N", 0.8322, 0.9966, 0.0145], ["N", 0.6665, 0.1658, 0.0137], ["N", 0.8298, 0.4982, 0.0144], ["N", 0.9979, 0.8292, 0.0148], ["N", 0.9952, 0.3311, 0.0143], ["Ga", 0.1662, 0.6671, 0.0582], ["Ga", 0.3319, 0.9996, 0.0577], ["Ga", 0.167, 0.1668, 0.0588], ["Ga", 0.3334, 0.5007, 0.0585], ["Ga", 0.5006, 0.8342, 0.0582], ["Ga", 0.5002, 0.3328, 0.0583], ["Ga", 0.666, 0.6666, 0.059], ["Ga", 0.8331, 0.9996, 0.0585], ["Ga", 0.6667, 0.1667, 0.058], ["Ga", 0.8325, 0.4993, 0.0584], ["Ga", 0.0005, 0.8326, 0.0585], ["Ga", 0.999, 0.3329, 0.0585], ["N", 0.0, 0.5, 0.0731], ["N", 0.1667, 0.8333, 0.0731], ["N", 0.0, 0.0, 0.0731], ["N", 0.1667, 0.3333, 0.0731], ["N", 0.3333, 0.6667, 0.0731], ["N", 0.3333, 0.1667, 0.0731], ["N", 0.5, 0.5, 0.0731], ["N", 0.6667, 0.8333, 0.0731], ["N", 0.5, 0.0, 0.0731], ["N", 0.6667, 0.3333, 0.0731], ["N", 0.8333, 0.6667, 0.0731], ["N", 0.8333, 0.1667, 0.0731], ["Ga", 0.0, 0.5, 0.1173], ["Ga", 0.1667, 0.8333, 0.1173], ["Ga", 0.0, 0.0, 0.1173], ["Ga", 0.1667, 0.3333, 0.1173], ["Ga", 0.3333, 0.6667, 0.1173], ["Ga", 0.3333, 0.1667, 0.1173], ["Ga", 0.5, 0.5, 0.1173], ["Ga", 0.6667, 0.8333, 0.1173], ["Ga", 0.5, 0.0, 0.1173], ["Ga", 0.6667, 0.3333, 0.1173], ["Ga", 0.8333, 0.6667, 0.1173], ["Ga", 0.8333, 0.1667, 0.1173], ["N", 0.1667, 0.6667, 0.1317], ["N", 0.3333, 1.0, 0.1317], ["N", 0.1667, 0.1667, 0.1317], ["N", 0.3333, 0.5, 0.1317], ["N", 0.5, 0.8333, 0.1317], ["N", 0.5, 0.3333, 0.1317], ["N", 0.6667, 0.6667, 0.1317], ["N", 0.8333, 1.0, 0.1317], ["N", 0.6667, 0.1667, 0.1317], ["N", 0.8333, 0.5, 0.1317], ["N", 0.0, 0.8333, 0.1317], ["N", 1.0, 0.3333, 0.1317], ["Ga", 0.1667, 0.6667, 0.1759], ["Ga", 0.3333, 1.0, 0.1759], ["Ga", 0.1667, 0.1667, 0.1759], ["Ga", 0.3333, 0.5, 0.1759], ["Ga", 0.5, 0.8333, 0.1759], ["Ga", 0.5, 0.3333, 0.1759], ["Ga", 0.6667, 0.6667, 0.1759], ["Ga", 0.8333, 1.0, 0.1759], ["Ga", 0.6667, 0.1667, 0.1759], ["Ga", 0.8333, 0.5, 0.1759], ["Ga", 0.0, 0.8333, 0.1759], ["Ga", 1.0, 0.3333, 0.1759], ["N", 0.0, 0.5, 0.1903], ["N", 0.1667, 0.8333, 0.1903], ["N", 0.0, 0.0, 0.1903], ["N", 0.1667, 0.3333, 0.1903], ["N", 0.3333, 0.6667, 0.1903], ["N", 0.3333, 0.1667, 0.1903], ["N", 0.5, 0.5, 0.1903], ["N", 0.6667, 0.8333, 0.1903], ["N", 0.5, 0.0, 0.1903], ["N", 0.6667, 0.3333, 0.1903], ["N", 0.8333, 0.6667, 0.1903], ["N", 0.8333, 0.1667, 0.1903], ["Ga", 0.0, 0.5, 0.2345], ["Ga", 0.1667, 0.8333, 0.2345], ["Ga", 0.0, 0.0, 0.2345], ["Ga", 0.1667, 0.3333, 0.2345], ["Ga", 0.3333, 0.6667, 0.2345], ["Ga", 0.3333, 0.1667, 0.2345], ["Ga", 0.5, 0.5, 0.2345], ["Ga", 0.6667, 0.8333, 0.2345], ["Ga", 0.5, 0.0, 0.2345], ["Ga", 0.6667, 0.3333, 0.2345], ["Ga", 0.8333, 0.6667, 0.2345], ["Ga", 0.8333, 0.1667, 0.2345], ["N", 0.1667, 0.6667, 0.249], ["N", 0.3333, 1.0, 0.249], ["N", 0.1667, 0.1667, 0.249], ["N", 0.3333, 0.5, 0.249], ["N", 0.5, 0.8333, 0.249], ["N", 0.5, 0.3333, 0.249], ["N", 0.6667, 0.6667, 0.249], ["N", 0.8333, 1.0, 0.249], ["N", 0.6667, 0.1667, 0.249], ["N", 0.8333, 0.5, 0.249], ["N", 0.0, 0.8333, 0.249], ["N", 1.0, 0.3333, 0.249], ["H", 0.3333, 1.0, 0.272], ["H", 0.1667, 0.1667, 0.272], ["H", 0.3333, 0.5, 0.272], ["H", 0.5, 0.8333, 0.272], ["H", 0.6667, 0.6667, 0.272], ["H", 0.6667, 0.1667, 0.272], ["H", 0.8333, 0.5, 0.272], ["H", 0.0, 0.8333, 0.272], ["H", 1.0, 0.3333, 0.272], ["O", 0.5112, 0.9408, 0.7885], ["O", 0.3222, 0.5592, 0.851], ["Zr", 0.879, 0.8506, 0.7], ["O", 0.8423, 0.9783, 0.8521], ["Zr", 0.7587, 0.9737, 0.9256], ["O", 0.7862, 0.9253, 0.7322], ["O", 0.8104, 0.6618, 0.836], ["Zr", 0.6838, 0.9386, 0.8242], ["O", 0.8274, 0.1609, 0.6795], ["O", 0.4975, 0.8711, 0.8464], ["Zr", 0.9001, 0.5953, 0.9286], ["O", 0.4755, 0.5697, 0.7378], ["O", 0.9309, 0.4498, 0.9014], ["O", 0.3473, 0.1815, 0.67], ["Zr", 0.8509, 0.8087, 0.8705], ["O", 0.4832, 0.5071, 0.6728], ["O", 0.298, 0.6905, 0.7826], ["O", 0.4396, 0.5323, 0.7931], ["O", 0.148, 0.8158, 0.9546], ["Ti", 0.9304, 0.0402, 0.7591], ["Zr", 0.0512, 0.811, 0.7586], ["O", 0.9772, 0.4869, 0.9583], ["O", 0.8472, 0.3541, 0.7886], ["O", 0.6594, 0.4908, 0.7917], ["Zr", 0.1833, 0.0635, 0.8152], ["O", 0.1772, 0.7095, 0.8412], ["Zr", 0.1449, 0.5403, 0.8683], ["O", 0.6814, 0.817, 0.9581], ["O", 0.0508, 0.9744, 0.7302], ["Zr", 0.2378, 0.0963, 0.7039], ["O", 0.1677, 0.1733, 0.9092], ["O", 0.0781, 0.3242, 0.852], ["O", 0.3385, 0.0039, 0.7246], ["O", 0.4922, 0.4472, 0.8417], ["Zr", 0.4729, 0.3919, 0.7622], ["O", 0.843, 0.1461, 0.9573], ["Zr", 0.4701, 0.2581, 0.8611], ["O", 0.3337, 0.1971, 0.9574], ["O", 0.3228, 0.6542, 0.6774], ["Zr", 0.486, 0.7224, 0.8823], ["O", 0.1593, 0.3403, 0.6761], ["O", 0.6439, 0.1116, 0.7358], ["O", 0.9324, 0.9733, 0.9043], ["Zr", 0.2747, 0.3853, 0.8229], ["O", 0.4588, 0.5642, 0.9096], ["Ti", 0.4393, 0.0178, 0.7605], ["O", 0.9793, 0.4855, 0.6761], ["Zr", 0.713, 0.2971, 0.7543], ["O", 0.7199, 0.5566, 0.9086], ["Zr", 0.7813, 0.281, 0.8731], ["O", 0.0335, 0.0061, 0.6746], ["Zr", 0.48, 0.7207, 0.767], ["O", 0.2911, 0.7045, 0.8955], ["O", 0.0119, 0.9409, 0.7852], ["O", 0.7103, 0.8577, 0.6763], ["Zr", 0.0504, 0.1375, 0.8721], ["O", 0.3285, 0.2632, 0.7923], ["O", 0.6943, 0.7777, 0.9026], ["Ti", 0.6388, 0.6314, 0.9337], ["O", 0.4944, 0.496, 0.9591], ["O", 0.6556, 0.4203, 0.7335], ["Zr", 0.9948, 0.3356, 0.9339], ["O", 0.2603, 0.2254, 0.8513], ["O", 0.1924, 0.8603, 0.6751], ["O", 0.4839, 0.0174, 0.958], ["O", 0.648, 0.78, 0.7929], ["O", 0.5018, 0.9621, 0.676], ["Zr", 0.3444, 0.8413, 0.9316], ["Zr", 0.3448, 0.4757, 0.7022], ["O", 0.6753, 0.3557, 0.8446], ["O", 0.3104, 0.0009, 0.9137], ["O", 0.4395, 0.3073, 0.903], ["O", 0.1644, 0.4175, 0.9064], ["O", 0.0598, 0.9644, 0.8529], ["O", 0.8032, 0.6508, 0.9601], ["O", 0.8869, 0.7061, 0.7289], ["Zr", 0.1131, 0.9681, 0.9267], ["O", 0.9912, 0.6362, 0.7841], ["Ti", 0.6085, 0.5982, 0.8191], ["O", 0.13, 0.4237, 0.7945], ["Zr", 0.818, 0.5145, 0.7001], ["O", 0.5899, 0.1958, 0.8912], ["O", 0.8423, 0.6811, 0.6727], ["Zr", 0.3379, 0.867, 0.8233], ["O", 0.8283, 0.0692, 0.7885], ["O", 0.4756, 0.8383, 0.7295], ["O", 0.2591, 0.9387, 0.7841], ["O", 0.9882, 0.1963, 0.7374], ["Zr", 0.3031, 0.8039, 0.7007], ["Zr", 0.1095, 0.5493, 0.7648], ["O", 0.7626, 0.1537, 0.8382], ["O", 0.6332, 0.736, 0.8486], ["Zr", 0.0013, 0.3343, 0.7028], ["Zr", 0.8335, 0.5092, 0.8175], ["O", 0.0183, 0.9878, 0.961], ["O", 0.0805, 0.1783, 0.8117], ["O", 0.5076, 0.1977, 0.7702], ["O", 0.1593, 0.7258, 0.7349], ["O", 0.337, 0.7046, 0.96], ["O", 0.6873, 0.3733, 0.6735], ["O", 0.1571, 0.3402, 0.9599], ["O", 0.8723, 0.1802, 0.8994], ["O", 0.1739, 0.4808, 0.7278], ["Zr", 0.9468, 0.2614, 0.8131], ["Zr", 0.6598, 0.9862, 0.7034], ["O", 0.3601, 0.0591, 0.8372], ["O", 0.3285, 0.2924, 0.7256], ["O", 0.6546, 0.321, 0.957], ["O", 0.5549, 0.8993, 0.9106], ["Zr", 0.3137, 0.3688, 0.9278], ["Zr", 0.4903, 0.1861, 0.9328], ["O", 0.9423, 0.4409, 0.8428], ["O", 0.899, 0.4143, 0.73], ["O", 0.9859, 0.7707, 0.9032]]}, "definitions": "The barrier for holes is the channel's valence edge less the insulator's, and that for electrons is the insulator's conduction edge less the channel's. By our own rule, the glass's valence edge passes over one filled level for every 20 anions, which in oxides usually puts it 0.2 to 0.7 eV under the highest, and with nitrogen can put it further. Its conduction edge passes over up to as many empty levels that are spread over fewer than ten atoms.", "run_times": ["r²SCAN and HSE06 on the channel's crystal (4 atoms): 11 s on 16 vCPUs (Intel Xeon).", "melt, quench and vibrations of the glass with PET-MAD, 6 runs (99 atoms): 1,673 to 2,534 s each on 4 vCPUs (AMD EPYC, Intel Xeon).", "r²SCAN relaxation of the glass in the DFT code, 6 runs (99 atoms): 88 to 442 s each on 16 vCPUs (AMD EPYC, Intel Xeon).", "levels of the glass in the DFT code, once with HSE06 and twice with dielectric-dependent PBE0, 6 runs (99 atoms): 208 to 513 s each on 16 vCPUs (AMD EPYC, Intel Xeon).", "melt and quench of the insulator on the channel with PET-MAD, 10 runs (282 atoms): 1,177 to 1,842 s each on 16 vCPUs (AMD EPYC).", "r²SCAN relaxation of the stack in the DFT code, 10 runs (372 atoms): 334 to 825 s each on 16 vCPUs (AMD EPYC, Intel Xeon)."]}